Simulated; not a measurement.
{"formula": "PbSO3", "space_group": "P2_1/m", "property": "spin–orbit splittings at the band edges", "method": {"name": "r²SCAN with spin–orbit coupling", "program": "dft", "known_error": "In our tests on 11 semiconductors with no atom heavier than tellurium, r²SCAN's split-off energies were typically 5% under the measured ones (in Carrier and Wei, arXiv:cond-mat/0403409), while its gaps are usually too narrow, and its spin splittings have had only one test against measurement (Sakano et al., arXiv:1205.3005)."}, "notes": ["The bands, and so the gap, were made self-consistent with spin–orbit coupling, with no atom moved.", "The crystal has an inversion, which with time reversal keeps every level twofold, so no band's spins are split.", "Coordinates of k are in the reciprocal axes of the conventional cell.", "The remaining notes are on the crystal's structure and ground state.", "The gap in r²SCAN is typically 20 to 30% too narrow, by our tests.", "With spin–orbit coupling a gap in r²SCAN is usually too narrow, so it needn't be nearer the real one than the gap without."], "structure": {"cell": {"a": 4.514, "b": 5.345, "c": 6.351, "beta": 105.86}, "sites": [["Pb", "2e", 0.1439, 0.25, 0.2777], ["S", "2e", 0.412, 0.25, 0.8262], ["O", "2e", 0.7625, 0.25, 0.8665], ["O", "4f", 0.301, 0.0243, 0.6743]], "relaxed_in": "r²SCAN", "starting_structure": "a measured one from the Crystallography Open Database"}, "values": {"r²SCAN_gap_without_the_coupling_eV": 3.75, "r²SCAN_gap_with_the_coupling_eV": 3.16, "valence_top_at": "zone-boundary point k = (0.5, 0, 0)", "conduction_bottom_at": "zone-boundary point k = (0.5, 0, 0)", "valence_spin_splitting_meV": 0, "valence_spin_splitting_coefficient_α_eV_Å": 0, "conduction_spin_splitting_meV": 0, "conduction_spin_splitting_coefficient_α_eV_Å": 0}, "ground_state": {"method": "r²SCAN", "program": "dft", "energy_above_hull_meV_per_atom": 100, "magnetic_order": "none"}, "notes_on_the_results": {"notes": ["Without the coupling, neither edge is a threefold level that lies clear of the other bands, so no split-off energy is given."]}, "run_times": {"this_property": ["r²SCAN+SOC single point with band energies (10 atoms, 60 k-points, with a search for the band edges over many further k-points): 10 s on 16 vCPUs (AMD EPYC)."]}}